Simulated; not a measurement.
{"formula": "BaAgIrF6", "space_group": "P312", "property": "Mössbauer parameters", "of": {"nucleus": "193Ir"}, "method": {"name": "r²SCAN", "program": "dft", "known_error": "These runs use's own PAW data, which differ from the ground state's."}, "notes": ["Spin–orbit coupling is left out, which can move the gradients at and beside Ir. In our tests it moved some heavy elements' by next to nothing, and Bi's in Bi₂Se₃ by over half.", "The remaining notes are on the crystal's structure and ground state.", "r²SCAN puts Cu's and Ag's filled d levels too high, so such a compound's gap is typically 1 to 2 eV too narrow, and can close.", "With spin–orbit coupling a gap in r²SCAN is usually too narrow, so it needn't be nearer the real one than the gap without."], "values": {"sites": {"Ir": {"isomer_shift_mm_per_s": -3.16, "quadrupole_splitting_mm_per_s": -0.32, "Vzz_1e21_V_per_m2": -2.06, "asymmetry": 0, "Vzz_axis": "along c"}}}, "structure": {"cell": {"a": 5.931, "c": 5.243}, "sites": [["Ag", "1a", 0, 0, 0], ["Ba", "1d", "1/3", "2/3", 0.5], ["Ir", "1e", "2/3", "1/3", 0], ["F", "6l", 0.3855, 0.0511, 0.785]], "relaxed_in": "r²SCAN", "starting_structure": "a calculated one from the Alexandria database"}, "ground_state": {"method": "r²SCAN", "program": "dft", "energy_above_hull_meV_per_atom": 99, "magnetic_order": "none"}, "notes_on_the_results": {"notes": ["The parameters are for atoms at rest. Velocities are for the γ ray of 73 keV. The splitting has the sign of eQVzz, for the ground level's tabulated quadrupole moment Q of +751 mb (Stone, IAEA, INDC(NDS)-0833, 2021).", "By Löwdin's projections in the DFT code, Ir's d orbitals hold 7.15 electrons, and dxy + dx²−y² − (dxz + dyz)/2 − dz² is −0.06, with z along the axis of Vzz. These counts move charge from anions to cations, so they compare only between sites with like neighbours, and to about 0.03 electron. A positive imbalance makes Vzz more positive, but uneven p orbitals, which aren't counted, often outweigh it.", "The isomer shift is against Ir metal, from the density at the nucleus by a straight line that is fitted to the measured shifts of 7 sites. So few sites make the known error itself unsure, and five of them are complex ions, which we calculated in salts of our own choice."]}, "run_times": {"this_property": ["r²SCAN single point with electric field gradients (9 atoms, 7×7×7 k-mesh): 12 s on 4 vCPUs (Intel Xeon).", "r²SCAN single point (9 atoms, 7×7×7 k-mesh): 15 s on 4 vCPUs (AMD EPYC).", "Together these used 1.8 vCPU-minutes."]}}